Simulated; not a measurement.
{"formula": "B2CS", "space_group": "I-42d", "property": "point defect", "of": {"defect": "S on B's site"}, "method": {"name": "HSE06 supercell at one k-point, with the atoms held where r²SCAN left them after a search in PBEsol, and corrected for its size", "program": "VASP 6.6.1, with our DFT code for the band gap and the permittivities, and pydefect 0.10.1 for the correction"}, "notes": ["Charges from +3 to −1 were calculated, in a supercell of 96 atoms whose images lie 9.7 Å apart. There, at one mean-value k-point, away from Γ, VASP relaxed 20 defect structures with PBEsol, and then, with r²SCAN, the best at each charge that the defect held. A relaxation stops, often at its first step in the second functional, once it is predicted to gain under 4 meV more in the first or 8 meV in the second, and that gain is counted. One that runs out of steps may have up to 50 meV left. The size correction (after Kumagai and Oba) uses a static permittivity of 8.2 to 9.3 by axis.", "Only the nearest neighbours are listed, so longer bonds may be left out.", "The remaining notes are on the crystal's structure and ground state.", "The gap in r²SCAN is typically 20 to 30% too narrow, by our tests."], "values": {"host_band_gap_eV": 2.22, "stable_charges": [1, 0, -1], "transition_levels": [{"charges": "+1/0", "above_valence_band_eV": 0.96, "below_conduction_band_eV": 1.26}, {"charges": "0/-1", "above_valence_band_eV": 1.74, "below_conduction_band_eV": 0.48}]}, "structure": {"cell": {"a": 4.149, "c": 8.201}, "sites": [["B", "8d", 0.1853, 0.25, 0.125], ["C", "4a", 0, 0, 0], ["S", "4b", 0, 0, 0.5]], "relaxed_in": "r²SCAN", "starting_structure": "a calculated one from the Alexandria database"}, "ground_state": {"method": "r²SCAN", "program": "our DFT code", "energy_above_hull_meV_per_atom": 75, "magnetic_order": "none"}, "notes_on_the_results": {"notes": ["VASP then ran HSE06 on four of the defect's structures and on the perfect cell, with the atoms held. Those are the states that were stable in r²SCAN or might become so, and the hybrid hasn't tested any other charge. The valence-band top is the perfect cell's highest level, moved by r²SCAN's step from its k-point to the true top, and the gap of 2.2 eV is HSE06's by our DFT code.", "As the Fermi level rises through the gap, the defect's charge goes from +1 to 0, then −1. (+1/0) lies 0.96 eV above the valence-band top and 1.26 eV below the conduction-band bottom. (0/−1) lies 1.74 eV above the valence-band top and 0.48 eV below the conduction-band bottom.", "Counting from the valence-band top, the study from r²SCAN's energies, in the same gap, has (+2/+1) at 0.06 eV; (+1/0) at 0.96 eV; (0/−1) at 1.84 eV.", "At a charge of +1, it has 2 C at 1.78 Å and 1 S at 2.02 Å, where B had 2 C at 1.65 Å and 2 S at 1.96 Å (of which 1 S is now 2.58 Å away), and lies 0.5 Å off the site. At a charge of 0, with one unpaired electron and 67% of the atoms' spin on two S, it has 2 C at 1.77 Å and 1 S at 2.26 Å, where B had 2 C at 1.65 Å and 2 S at 1.96 Å (of which 1 S is now 2.58 Å away), and lies 0.5 Å off the site. At a charge of −1, it has 2 C at 1.78 Å, 1 B at 2.16 Å and 1 S at 2.40 Å, where B had 2 C at 1.65 Å and 2 S at 1.96 Å (of which 1 S is now 2.60 Å away), and lies 0.5 Å off the site."], "on_the_method": {"known_error": "This sort of defect wasn't checked systematically, but donors' levels deeper than 0.1 eV were 0.3 eV from measured ones on average, and anion vacancies' 0.5 eV."}}, "run_times": {"this_property": ["Our DFT code, r²SCAN single point (8 atoms, 128 k-points): 4 s on 4 vCPUs (Intel Xeon).", "Our DFT code, HSE06 single point with band energies (8 atoms, 147 k-points, bands at 1 k-point): 2.6 min on 16 vCPUs (Intel Xeon).", "Our DFT code, r²SCAN single point with band energies (8 atoms, 245 k-points, bands at 4 k-points): 5 s on 4 vCPUs (Intel Xeon).", "Our DFT code, r²SCAN DFPT Γ-point phonons, permittivity and Born charges with their ground state (8 atoms, 200 k-points, 11×11×11 k-mesh for the density and further k-points of its own for the field's response): 18 s on 16 vCPUs (AMD EPYC).", "pydefect, finite-size charge corrections, 25 runs: 2 to 4 s each on 4 vCPUs, summing to 58 s.", "Its runs, timed or not, include those on the perfect crystal, and the semilocal search for the defect's structures."]}}